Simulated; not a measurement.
{"title": "F• breaking the Si–Si back bond of (*Si)₂SiF₂, on Si(100)-(2×1), with one F on each dimer atom (after 1 F₂)", "sort": "a radical's attack on a back bond", "process": "chemical etching, by neutral molecules or atoms in a vacuum, with no ions, light or solvent", "equation": "(*Si)₂SiF₂ + F(g) → (*Si)SiF₃ + *Si•", "notation": "A star marks an atom that is bound to the rest of the solid, a dot a dangling bond, and (g) one molecule or atom in the gas.", "surface": "Si(100)-(2×1), with one F on each dimer atom. The surface had already been through (*Si)₂(*SiF)SiF + F₂(g) → (*Si)₂SiF₂ + *SiF₂. Each earlier step gave the lowest such product that a search found, whatever its barrier.", "molecules": ["F, fluorine atom"], "series": [{"series": "A radical breaks one of a surface atom's bonds (the surface: Si(100)-(2×1), with one F on each dimer atom; the site: 1; the bond: to *Si (a back bond); the atom's end groups: F₂; the atom's bonds to the solid: 2; the atom that the radical attacks: the reacting one; the earlier steps: 1 × F₂)", "what_changes": "the etchant", "here": "F"}, {"series": "A radical breaks one of a surface atom's bonds (the etchant: F; the surface: Si(100)-(2×1), with one F on each dimer atom; the site: 1; the bond: to *Si (a back bond); the atom's end groups: F₂; the atom's bonds to the solid: 2; the atom that the radical attacks: the reacting one; the earlier steps: 1 × F₂)", "what_changes": "the reacting element", "here": "Si"}, {"series": "A radical breaks one of a surface atom's bonds (the etchant: F; the surface: Si(100)-(2×1), with one F on each dimer atom; the site: 1; the atom's end groups: F₂; the atom's bonds to the solid: 2; the atom that the radical attacks: the reacting one; the earlier steps: 1 × F₂; the kind of bond: one to the solid)", "what_changes": "the atom's replaced neighbours, and where an atom has unlike bonds the one that breaks", "here": "none, bond to *Si (a back bond)"}, {"series": "A radical breaks one of a surface atom's bonds (the etchant: F; the atom's end groups: F₂; the atom's bonds to the solid: 2; the atom that the radical attacks: the reacting one; the earlier steps: 1 × F₂; the kind of bond: one to the solid)", "what_changes": "the surface and its site, and where an atom has unlike bonds the one that breaks", "here": "Si(100)-(2×1), with one F on each dimer atom; site 1; (*Si)₂SiF₂; bond to *Si (a back bond)"}, {"series": "A radical breaks one of a surface atom's bonds (the etchant: F; the surface: Si(100)-(2×1), with one F on each dimer atom; the site: 1; the atom's end groups at first: F; the atom that the radical attacks: the reacting one; the kind of bond: one to the solid; the earlier steps' gas: F₂)", "what_changes": "the number of earlier steps on that atom, and where an atom has unlike bonds the one that breaks", "here": "1, (*Si)₂SiF₂, bond to *Si (a back bond)"}, {"series": "A radical breaks one of a surface atom's bonds (the etchant: X; the surface: Si(100)-(2×1), with one X on each dimer atom; the site: 1; the bond: to *Si (a back bond); the atom's end groups: X₂; the atom's bonds to the solid: 2; the atom that the radical attacks: the reacting one; the earlier steps: 1 × X₂)", "what_changes": "the halogen X", "here": "F"}], "method": {"slab": "The slab was cut from the bulk crystal, with 7 atomic layers and an H-capped back. The lowest 2 layers and their H are held. For this record DFT relaxed all but the 32 held atoms of the slab's 82 (Si₅₆H₁₆F₁₀), in a periodic cell of 10.87 by 10.87 Å at 90° (1.18 nm²) that is 25 Å high.", "dft": "Plane-wave PAW DFT, with a cutoff of 570 eV (around which the plane waves fade out), a 2×2 mesh of k-points shifted from Γ by 0.5 and 0.5 of a step, Gaussian smearing of 0.01 eV and a dipole correction. Each gas is one molecule in a box, at the same cutoff. Structures were converged on r²SCAN+rVV10's own forces, to 0.03 eV/Å unless a doubt says otherwise, by our optimiser, in which a learned potential only chooses the next point. Each energy is then a single point with a search for lower electronic states, magnetic ones included. The values in HSE06-D3(BJ), rev-vdW-DF2 and RPBE are such single points on r²SCAN+rVV10's structures, and not those methods' own minima or saddles. RPBE has no dispersion term, so can put a state that dispersion binds, as it does a large adsorbed molecule, far too high.", "search": "Paths were searched with the potential PET-MAD (PET-MAD-S 1.6, learned from r²SCAN without spin), with D3(BJ) added. From 2 choices of reacting atoms it relaxed 98 poses with the bonds half made, tried to climb from 4 of them to saddles, and drove the bonds from 10 other starts, and found 14 paths, repeats included. The lowest paths, if any, were then tried in DFT. A lower path, or another reaction altogether, may exist. Any barrier between the gas and the path's start wasn't searched for in DFT. Beside those counts, a second search from 24 new starts, with another learned potential, offered DFT no further path. Paths that begin after some other reaction were refused. The lowest product was also sought by a second search, from new starts. Products with no other broken bond were also sought from every side of the bond. The searches for paths gave DFT none of this step. In a further try DFT led the etchant to the bond along 5 open lines, which PET-MAD had helped to choose. On a line, one of the etchant's atoms was held near points 0.2 Å apart while the rest relaxed roughly, and was then let go. Saddles were sought freely from the humps of any line that ended as asked. Of 5 starts, 5 gave the step's new bonds with no other change, and none took the etchant to another atom or bond. The path that is given came from that try.", "clusters": "A value “on a cluster” is the slab's in HSE06-D3(BJ), plus the named method's less HSE06-D3(BJ)'s on H12F3Si6, which is cut from each structure around the reacting atoms, with H on its 12 cut bonds. A gas is its own cluster. Those runs are the DFT code's, all-electron and scalar-relativistic, with the functionals in x2c-TZVPPall with added diffuse functions, and with no counterpoise correction. CCSD(T) is on restricted Hartree–Fock orbitals, with a frozen core and frozen natural orbitals, in x2c-TZVPPall, and MP2 adds the step to x2c-QZVPPall with diffuse functions, without extrapolating. Whatever the cluster leaves out, such as most of a molecule's binding by dispersion, stays the hybrid's. As a test of the cut, the change from r²SCAN+rVV10 to HSE06-D3(BJ) in the reaction energy differs by 0.01 eV between cluster and slab, or 0% of that value.", "zero_point_terms": "They are harmonic, from the vibrations of 9 atoms at and around the reacting bonds, with all the others held.", "warnings": "The optimiser's points go through the program's interface for dynamics, which can warn of a trajectory's energy whenever the search jumps to an unrelated structure. A real change of electronic state at a given structure shows against its single point, and is then listed as a doubt."}, "known_errors": ["For five abstractions of H from silanes and germane by H or Br atoms in the gas, whose measured activation energies are 0.03 to 0.22 eV, r²SCAN+rVV10 and HSE06-D3(BJ) gave no barrier, and CCSD(T) on r²SCAN+rVV10's paths was 67% too low, so all missed our mark. The highest step of one atom's removal didn't predict the measured activation energies of eight whole etches of Si and SiO₂, and missed our mark. Three of those, all by halogens or their atoms, had a stage for which no path to a stable product was found, and the other five were off by 0.8 eV on average (about 80%).", "In a random 44 steps with a whole barrier, a harder search from another seed moved that by a mean 0.04 eV (3%), and lowered no highest saddle by over 0.05 eV, but in two it found only a barrier 0.3 or 0.5 eV (5 or 48%) higher. Of eight with a partial or stray path, it lowered one by 1.05 eV (75% of those barriers' mean). Of 11 with no barrier, it gave a saddle in one. ", "Energies are electronic ones, extrapolated to no smearing, with no zero-point, thermal or entropy terms and no spin–orbit coupling. They hold for this slab and coverage, and the slab's size wasn't varied for this case.", "A surface that earlier steps prepared may not be in its lowest form. "], "doubts": ["Semilocal DFT spreads an unpaired electron too widely, which usually lowers a radical's barriers, and can remove them.", "Some of these results are doubtful; see the notes after them."], "reacting_bonds": {"mechanism_searched": "The radical binds to the reacting Si atom, and the bond parts. An attack on the bond's other atom is another step.", "site_and_mechanism": "directly", "bonds_to_form": ["Si49–F83"], "bonds_to_break": ["Si49–Si48"]}, "outcome": "No barrier was found along this path. DFT followed it to the reacted state. It starts 0.22 eV below the reactants apart, with the gas's nearest atom 3.1 Å from one of the surface's. The etchant was led in along one line, and was let go 2.2 Å from the atom at which it was aimed. From any point to a later one the energy rose by no more than 0.01 eV. A free etchant may well be drawn to another atom first.", "values": [{"quantity": "barrier from the path's start to its end", "definition": "No saddle was found, in r²SCAN+rVV10. The other methods didn't test that.", "eV": {"r²SCAN+rVV10": 0.0}}, {"quantity": "reaction energy", "definition": "The energy of the path's end less that of the reactants apart. It's negative where the step releases energy. The product is the minimum in which this path ends, and may not be the lowest.", "eV": {"r²SCAN+rVV10": -4.11, "CCSD(T) on a cluster": -3.99, "HSE06-D3(BJ)": -3.86, "rev-vdW-DF2": -4.18, "RPBE": -3.76, "ωB97M-V on a cluster": -3.99}, "agreement": "The slab's 3 methods with dispersion agree on the sign, and span 0.32 eV, or 8% of r²SCAN+rVV10's value. RPBE, without dispersion, has the same sign as r²SCAN+rVV10.", "zero_point_term_to_add_eV": {"r²SCAN+rVV10": 0.07}}], "notes": ["A separate search over sites and conformers found no product of this equation alone that lies more than 0.05 eV below this path's."], "states": {"about": "All of these are r²SCAN+rVV10's, unless a key names another method. An atom's number is its place in the cell, and a bonded neighbour is any atom within about 1.3 times the sum of the covalent radii, which at a saddle can be a mere contact. Energies count from the surface before the step, with any arriving gas far away. Bader's charges are left out where their basins were doubtful, and on a slab with covalent bonds between like atoms, where their signs can mislead. Löwdin's are on another scale, and are too positive by the electrons that their orbitals miss, as their mean shows. Atoms' moments are Hirshfeld's. A slab's gap and edges are those of the whole thin slab at its k-points, surface states and underside included, so they aren't the material's own. Those points omit Γ, so they can overstate even the slab's gap, and serve only to compare states. The dipole is the whole cell's, and is positive where its positive end is on top.", "in_order": [{"state": "the surface before the step", "is": "a minimum", "lengths_Å": {"Si49–Si48": 2.35}, "bonded_neighbours_Å": {"Si48": "Si49 2.35, Si36 2.35, Si56 2.36, Si33 2.37", "Si49": "F81 1.58, F73 1.60, Si48 2.35, Si41 2.35"}, "loewdin_charges_e": {"Si48": -0.11, "Si49": 1.25, "mean of all atoms": 0.04}, "gap_eV": {"r²SCAN+rVV10": 1.44, "HSE06-D3(BJ)": 1.9}, "band_edges_from_the_vacuum_eV": {"r²SCAN+rVV10": {"highest_filled": -6.73, "lowest_empty": -5.29}, "HSE06-D3(BJ)": {"highest_filled": -7.11, "lowest_empty": -5.21}}, "dipole_e_Å": -1.02}, {"state": "the arriving gas", "is": "an atom of F", "bonded_neighbours_Å": {"F83": "none"}, "loewdin_charges_e": {"F83": 0.0, "mean of all atoms": 0.0}, "moments_muB": {"molecule": 1.0, "F83": 1.0}}, {"state": "the path's start", "is": "no minimum, but the outer end of the line along which the etchant was led", "energy_eV": -0.22, "lengths_Å": {"Si49–F83": 3.85, "Si49–Si48": 2.35}}, {"state": "the path's end", "is": "a minimum", "energy_eV": -4.11, "lengths_Å": {"Si49–F83": 1.58, "Si49–Si48": 3.72}, "bonded_neighbours_Å": {"Si48": "Si36 2.31, Si56 2.33, Si33 2.34", "Si49": "F81 1.57, F83 1.58, F73 1.59, Si41 2.34", "F83": "Si49 1.58"}, "loewdin_charges_e": {"Si48": 0.0, "Si49": 1.69, "F83": -0.46, "mean of all atoms": 0.05}, "moments_muB": {"cell": 1.0, "Si48": 0.51}, "gap_eV": {"r²SCAN+rVV10": 0.82, "HSE06-D3(BJ)": 1.17}, "dipole_e_Å": -1.02}]}, "structures": {"about": "Positions in Å of the reacting groups and the atoms that hold them, with the vacuum along +z. The minima and saddles are r²SCAN+rVV10's. The slab is periodic in its plane, so two bonded atoms may be printed a cell apart.", "the path's start": "Si33 -0.03 5.43 12.43; Si36 2.75 2.74 12.29; Si41 4.14 6.79 13.74; Si48 1.37 4.01 13.71; Si49 2.58 5.57 14.98; Si56 0.49 2.21 14.95; F73 1.48 6.64 15.44; F81 3.15 4.92 16.30; F83 3.31 7.27 18.36", "the path's end": "Si33 0.00 5.44 12.44; Si36 2.74 2.71 12.25; Si41 4.13 6.82 13.78; Si48 1.37 3.97 13.64; Si49 2.91 6.61 15.76; Si56 0.53 2.24 14.95; F73 1.42 6.06 15.66; F81 3.60 5.86 16.94; F83 2.74 8.13 16.16"}, "notes_on_the_results": {"doubts": ["The program warned of the electronic state or energy of the path's end (changed spin)."]}, "run_times": ["search for the lowest product with the learned potential PET-MAD and D3(BJ), 2 runs (82 to 83 atoms): 181 to 282 s each on 16 vCPUs (AMD EPYC).", "r²SCAN+rVV10 relaxation, with the learned potential PET-MAD choosing the steps, 10 runs (80 to 83 atoms): 31 to 1,374 s each on 16 vCPUs (AMD EPYC, Intel Xeon).", "r²SCAN+rVV10 single point, with a search for lower electronic states, 14 runs (80 to 83 atoms): 46 to 793 s each on 16 vCPUs (AMD EPYC, Intel Xeon).", "r²SCAN+rVV10 relaxation of a molecule in the DFT code, with the learned potential PET-MAD choosing the steps, 2 runs (1 to 2 atoms): 16 to 19 s each on 8 vCPUs (AMD EPYC).", "r²SCAN+rVV10 single point of a molecule in the DFT code, with a search for lower electronic states, 2 runs (1 to 2 atoms): 18 to 22 s each on 8 vCPUs (AMD EPYC).", "relaxations with the learned potential PET-MAD and D3(BJ) (82 atoms): 104 s on 8 vCPUs (Intel Xeon).", "search for the step's paths with the learned potential PET-MAD and D3(BJ), 2 runs (83 atoms): 517 to 1,193 s each on 16 vCPUs (AMD EPYC).", "starts for a second search with the learned potential PET-MAD and D3(BJ), 2 runs (83 atoms): 94 to 169 s each on 8 vCPUs (AMD EPYC, Intel Xeon).", "searches for saddles and their ends with a learned potential, and not DFT, 2 runs (83 atoms): 14 to 72 s each on one shared H100.", "r²SCAN+rVV10 search for saddles and their ends in the DFT code, with the learned potential PET-MAD choosing the steps, 2 runs (83 atoms): 912 to 2,831 s each on 16 vCPUs (AMD EPYC).", "rev-vdW-DF2 single point of a molecule in the DFT code, with a search for lower electronic states (1 atoms): 17 s on 8 vCPUs (AMD EPYC).", "RPBE single point of a molecule in the DFT code, with a search for lower electronic states (1 atoms): 8 s on 8 vCPUs (AMD EPYC).", "HSE06-D3(BJ) single point of a molecule in the DFT code, with a search for lower electronic states (1 atoms): 10 s on 8 vCPUs (AMD EPYC).", "rev-vdW-DF2 single point, with a search for lower electronic states, 4 runs (82 to 83 atoms): 32 to 113 s each on 16 vCPUs (AMD EPYC).", "RPBE single point, with a search for lower electronic states, 4 runs (82 to 83 atoms): 34 to 83 s each on 16 vCPUs (AMD EPYC).", "HSE06-D3(BJ) single point, with a search for lower electronic states, 3 runs (82 to 83 atoms): 14 to 26 s each on one H200.", "r²SCAN+rVV10 force constants by finite differences in the DFT code, 6 runs (82 to 83 atoms): 221 to 886 s each on 16 vCPUs (AMD EPYC).", "r²SCAN+rVV10 force constants by finite differences in the DFT code (1 atoms): 24 s on 8 vCPUs (AMD EPYC).", "single points of a molecule or a capped cluster in HSE06-D3(BJ), ωB97M-V, r²SCAN+rVV10, in a triple-zeta basis, in the DFT code, 5 runs (1 to 28 atoms): 3 to 98 s each on 8 vCPUs (AMD EPYC, Intel Xeon).", "CCSD(T) of a molecule or a capped cluster in a triple-zeta basis, with MP2 in a quadruple-zeta one, in the DFT code, 2 runs (27 to 28 atoms): 141 to 604 s each on 32 vCPUs (AMD EPYC).", "CCSD(T) of a molecule or a capped cluster in a triple-zeta basis, with MP2 in a quadruple-zeta one, in the DFT code (1 atoms): 5 s on 8 vCPUs (AMD EPYC).", "search for open lines to the bond with the learned potential PET-MAD and D3(BJ) (83 atoms): 831 s on 16 vCPUs (AMD EPYC).", "r²SCAN+rVV10 search for a direct attack in the DFT code, with the learned potential PET-MAD choosing the steps, 5 runs (83 atoms): 1,694 to 2,838 s each on 16 vCPUs (Intel Xeon).", "first guesses at the step's saddles with the learned potential PET-MAD and D3(BJ) (83 atoms): 166 s on 16 vCPUs (Intel Xeon).", "relaxations with a learned potential, and not DFT (83 atoms): 34 s on one shared H100.", "checks of the proposed structures with the learned potential PET-MAD and D3(BJ) (83 atoms): 15 s on 8 vCPUs (Intel Xeon).", "search for an intact product with the learned potential PET-MAD and D3(BJ) (83 atoms): 462 s on 16 vCPUs (AMD EPYC).", "HSE06-D3(BJ) single point, with a search for lower electronic states (83 atoms): 380 s on 16 vCPUs (AMD EPYC).", "CCSD(T) of a molecule or a capped cluster in a triple-zeta basis, with MP2 in a quadruple-zeta one, in the DFT code, 2 runs (20 to 21 atoms): 354 to 452 s each on 16 vCPUs (AMD EPYC, Intel Xeon)."]}